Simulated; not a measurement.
{"material": "P6/mmm SrAg₅(11-21) on Pbcn Mo₂C(010)", "family": "joints between two conductors", "design": {"substrate": "Mo2C", "film": "SrAg5", "fit": 1}, "method": "One abrupt interface between two stoichiometric slabs in vacuum, at 0 K, with the film strained to the substrate. Indices are on the axes of each space group's standard setting. Each crystal was relaxed beforehand in r²SCAN+rVV10 in VASP. The learned potential PET-MAD ranked its faces and endings, and with D3 chose the arrangement, and but for magnetic metals and some other magnets set the film's thinning and inner displacements and each slab's far face, which DFT holds as they are. r²SCAN+rVV10 in our DFT code (PAW, 480 eV, dipole correction) relaxed up to 6 Å on each side of the interface, and the same atoms of each slab alone, for up to three pairs of endings. The values are those of the pair whose joined cell has the lowest energy in that DFT, once their unlike far faces are allowed for. The joined cells have the same atoms, and what one far face costs more than another is taken from single points of the same method, on slabs as wide as one repeat of the ending, which have those far faces, as the potential relaxed them, under the same top. A pair whose interface has other shares of the elements can't be compared in that way. It is placed by its work of separation less the cost of its two cuts, which is the potential's with the bare slabs' gain in DFT taken off, against a pair that differs from it in nothing else, and where two do, against the one that puts it further forward.", "check_against_measurements": {"summary": "The works were compared with published values for 30 pairs. The 6 pairs of solid elements, whose values rest on estimated surface energies, were 0.27 J/m² off (root mean square), but the 24 of a metal on a carbide, nitride or boride, mostly measured as liquid drops and then raised by 28% (the median by which the solid metals' calculated surface energies exceed their liquids' measured surface tensions), were 1.3 J/m² too high on average, and their differences hardly beat predicting none (1.15 against 1.26 J/m²). The work functions of 41 faces, nearly all of elements, were 0.31 eV off, and 0.11 eV too low on average. Works between other compounds, and the distance, are unchecked. About a fifth of the library was added after this comparison: most of its magnets, ordered alloys and semimetals, every crystal of over 24 atoms, and those with Pr, Nd or a noble gas.", "properties": {"work of separation": {"bar": "missed, with an error in a change of 1.18 J/m², against a bar of 0.45 and 1.44 for predicting no change", "least_change_taken_as_resolved": "1.45 J/m²"}, "contact potential": {"bar": "missed, with an error in a change of 0.41 eV, against a bar of 0.30 and 0.82 for predicting no change", "least_change_taken_as_resolved": "0.45 eV"}}}, "warnings": ["Nothing tests how far the two crystals would react in time, or whether this interface could be grown. Other faces, endings or oxygen contents can give very different values."], "caution": "Some of these results are doubtful; see the notes after them.", "substrate": {"formula": "Mo2C", "space_group": "Pbcn", "lattice_lengths_A": [4.721, 6.046, 5.207], "face": "(010)", "cells_in_the_ending": 1, "outer_planes_before_relaxing": "Mo₂C, Mo₂C at 1.5 Å", "on_the_relaxed_bare_face": "each element's outermost atom lies at a depth of 0.0 Å for C and 0.3 Å for Mo", "bare_work_function_eV": 4.19}, "film": {"formula": "SrAg5", "space_group": "P6/mmm", "lattice_lengths_A": [5.697, 5.697, 4.548], "face": "(11-21)", "cells_in_the_ending": 1, "outer_planes_before_relaxing": "SrAg₄, Ag at 1.2 Å, SrAg₄ at 2.4 Å", "on_the_relaxed_bare_face": "each element's outermost atom lies at a depth of 0.0 Å for Ag and 0.1 Å for Sr", "note": "The lattice lengths are the unstrained crystal's, and the bare levels the strained film's.", "bare_work_function_eV": 3.61}, "fit": "1 cell of SrAg₅(11-21) on 2 of Mo₂C(010), with [2-1-1-3] along [10-1], in 49.2 Å² and 78 atoms; the film is strained by −3.0% and −4.3% in the plane and +4.0% along its normal", "values": {"work_of_separation_J_per_m2": 2.52, "shortest_distance_across_A": 2.35, "contact_potential_eV": -0.58}, "standard_errors": {}, "definitions": {"work_of_separation_J_per_m2": "The energy to part the interface into two relaxed slabs, with the film still strained.", "shortest_distance_across_A": "The shortest distance between an atom of the substrate and one of the film.", "contact_potential_eV": "The film's work function less the substrate's, on the bare faces that join."}, "search": ["the learned potential PET-MAD, with D3's dispersion, relaxed 32 placings of 4 pairs of endings, and has a work of separation of 2.54 J/m² for this one", "Mo₂C ends, before relaxing and in one cell of its face, in Mo₂C, Mo₂C at 1.5 Å", "SrAg₅ ends, before relaxing and in one cell of its face, in SrAg₄, Ag at 1.2 Å, SrAg₄ at 2.4 Å"], "other_endings": ["in the same DFT with SrAg₅ ending in Ag, SrAg₄ at 1.2 Å, Ag at 2.4 Å, which ranks 0.10 J/m² behind: contact potential −0.46 eV and work of separation 2.42 J/m², with a bare work function of 3.73 eV for SrAg₅ and Ag–C nearest across (its joined cell's furthest atom, of Ag, moved 0.40 Å)", "in the same DFT with Mo₂C ending in another arrangement of the same planes, which ranks 0.19 J/m² behind: contact potential −0.80 eV and work of separation 2.59 J/m², with a bare work function of 4.41 eV for Mo₂C and Ag–C nearest across (its joined cell's furthest atom, of Ag, moved 0.74 Å)"], "bonding": "shortest distance across 2.35 Å (Ag–C, the film's atom first); contacts within 1.17 times their covalent radii and 0.7 Å of both atoms' shortest: Ag–C 4.1 per nm² at 2.35–2.36 Å, Sr–C 2.0 per nm² at 2.63 Å, Ag–Mo 18.3 per nm² at 2.69–3.35 Å", "structure": {"cell_A": [[4.721, 5.207, 0.0], [-4.721, 5.207, 0.0], [0.0, 0.0, 38.4]], "symbols": "C Mo Mo Mo Mo C C Mo Mo Mo Mo C C Mo Mo Mo Mo C C Mo Mo Mo Mo C C Mo Mo Mo Mo C C Mo Mo Mo Mo C C Mo Mo Mo Mo C C Mo Mo Mo Mo C Ag Sr Ag Ag Ag Ag Ag Sr Ag Ag Ag Ag Ag Sr Ag Ag Ag Ag Ag Sr Ag Ag Ag Ag Ag Sr Ag Ag Ag Ag", "substrate_atoms": 48, "positions_from_the_learned_potential_A": [[2.36, 3.9, 7.33], [-1.11, 5.45, 7.66], [1.11, 2.35, 7.66], [1.1, 4.79, 8.87], [-1.1, 8.22, 8.88], [-2.36, 6.5, 8.86], [0.0, 3.9, 10.46], [1.21, 2.18, 10.45], [-1.21, 5.63, 10.45], [-1.21, 8.22, 11.92], [1.21, 4.79, 11.92], [-0.0, 1.3, 11.92], [2.36, 3.91, 13.45], [-1.15, 5.62, 13.47], [1.16, 2.18, 13.47], [1.15, 4.78, 14.91], [-1.14, 8.24, 14.92], [-2.36, 6.5, 14.93], [0.01, 3.91, 16.49], [1.24, 2.19, 16.46], [-1.23, 5.63, 16.49], [-1.28, 8.07, 17.73], [1.24, 4.89, 17.81], [-0.05, 1.35, 18.01], [-2.36, 3.9, 7.33], [3.61, 5.45, 7.66], [1.11, 7.56, 7.66], [-3.62, 4.79, 8.87], [-1.1, 3.01, 8.88], [2.36, 6.5, 8.86], [0.0, 9.11, 10.46], [1.21, 7.38, 10.45], [3.51, 5.63, 10.45], [-1.21, 3.02, 11.92], [-3.52, 4.79, 11.92], [-0.0, 6.51, 11.92], [-2.37, 3.9, 13.45], [3.57, 5.62, 13.48], [1.15, 7.38, 13.47], [-3.58, 4.77, 14.93], [-1.15, 3.02, 14.89], [2.36, 6.5, 14.95], [0.01, 9.13, 16.54], [1.24, 7.41, 16.52], [3.44, 5.59, 16.52], [-1.28, 2.92, 17.7], [-3.49, 5.02, 17.78], [-0.0, 6.5, 18.04], [1.21, 6.22, 31.07], [1.22, 3.08, 29.94], [-2.01, 3.05, 29.98], [-0.28, 8.26, 29.98], [3.55, 5.65, 29.9], [-1.12, 5.66, 29.9], [-3.51, 4.98, 28.71], [1.22, 6.8, 27.51], [-1.97, 6.84, 27.41], [-0.32, 1.63, 27.41], [-1.18, 4.22, 27.44], [3.61, 4.22, 27.44], [1.22, 3.57, 26.21], [-3.5, 5.45, 24.96], [2.78, 5.45, 24.96], [-0.35, 5.45, 24.96], [-1.14, 8.05, 24.96], [-1.15, 2.85, 24.96], [1.22, 7.35, 23.7], [1.2, 4.08, 22.64], [-1.9, 3.99, 22.41], [-0.39, 9.21, 22.44], [-1.1, 1.38, 22.45], [-1.22, 6.59, 22.48], [-3.52, 5.76, 21.08], [1.17, 7.59, 20.18], [-2.12, 7.98, 20.26], [-0.2, 2.74, 20.18], [-1.24, 5.23, 19.66], [3.54, 5.24, 19.69]], "relaxed_positions_A": [[2.36, 3.9, 7.33], [-1.11, 5.45, 7.66], [1.11, 2.35, 7.66], [1.1, 4.79, 8.87], [-1.1, 8.22, 8.88], [-2.36, 6.5, 8.86], [0.0, 3.9, 10.46], [1.21, 2.18, 10.45], [-1.21, 5.63, 10.45], [-1.21, 8.22, 11.92], [1.21, 4.79, 11.92], [-0.0, 1.3, 11.92], [2.36, 3.91, 13.48], [-1.17, 5.63, 13.45], [1.18, 2.17, 13.45], [1.13, 4.77, 14.93], [-1.14, 8.25, 14.92], [-2.35, 6.51, 14.96], [0.04, 3.92, 16.5], [1.24, 2.17, 16.49], [-1.22, 5.64, 16.5], [-1.24, 8.12, 17.73], [1.19, 4.89, 17.85], [-0.04, 1.35, 18.02], [-2.36, 3.9, 7.33], [3.61, 5.45, 7.66], [1.11, 7.56, 7.66], [-3.62, 4.79, 8.87], [-1.1, 3.01, 8.88], [2.36, 6.5, 8.86], [0.0, 9.11, 10.46], [1.21, 7.38, 10.45], [3.51, 5.63, 10.45], [-1.21, 3.02, 11.92], [-3.52, 4.79, 11.92], [-0.0, 6.51, 11.92], [-2.37, 3.9, 13.48], [3.55, 5.64, 13.45], [1.18, 7.38, 13.45], [-3.59, 4.78, 14.92], [-1.15, 3.03, 14.92], [2.36, 6.51, 14.96], [0.03, 9.13, 16.51], [1.22, 7.38, 16.51], [3.45, 5.6, 16.53], [-1.26, 2.94, 17.69], [-3.53, 4.97, 17.78], [-0.01, 6.51, 18.09], [1.21, 6.32, 31.1], [1.21, 3.17, 29.96], [-2.02, 3.15, 30.0], [-0.28, 8.35, 30.01], [3.55, 5.75, 29.92], [-1.12, 5.75, 29.92], [-3.51, 5.07, 28.74], [1.21, 6.9, 27.53], [-1.97, 6.94, 27.44], [-0.32, 1.73, 27.44], [-1.18, 4.32, 27.47], [3.61, 4.32, 27.47], [1.21, 3.66, 26.24], [-3.51, 5.55, 24.98], [2.78, 5.55, 24.98], [-0.35, 5.55, 24.98], [-1.15, 8.15, 24.98], [-1.15, 2.94, 24.99], [1.21, 7.43, 23.7], [1.21, 4.22, 22.58], [-1.89, 4.05, 22.4], [-0.41, 9.26, 22.43], [-1.07, 1.44, 22.5], [-1.26, 6.66, 22.52], [-3.53, 5.77, 21.03], [1.17, 7.62, 20.16], [-2.15, 8.01, 20.25], [-0.21, 2.78, 20.21], [-1.27, 5.24, 19.61], [3.53, 5.26, 19.63]], "largest_force_eV_per_A": 0.015}, "notes_on_the_results": {"warnings": ["The pairs of endings don't all have the same shares of the elements at their interfaces. Between those that differ, the true order depends on the elements' chemical potentials, which the ranking leaves out.", "The comparison with measurements ranked the pairs of endings by their works of separation less the learned potential's costs of cutting their faces, and wasn't repeated with this ranking."]}, "run_times": ["structure search with the learned potential PET-MAD and D3 (78 atoms): 186 s on 16 vCPUs (AMD EPYC).", "r²SCAN+rVV10 relaxation of a slab in our DFT code, 7 runs (30 to 78 atoms): 30 to 202 s each on 16 vCPUs (AMD EPYC, Intel Xeon).", "r²SCAN+rVV10 single point of a slab in our DFT code, 7 runs (30 to 78 atoms): 42 to 258 s each on 16 vCPUs (AMD EPYC, Intel Xeon).", "r²SCAN+rVV10 single points of two or three slabs that differ in their far faces, for the ranking, in our DFT code (24 to 36 atoms): 94 s on 16 vCPUs (Intel Xeon)."]}